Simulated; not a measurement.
{"formula": "Nb2AuSn", "space_group": "P4/mmm", "property": "Bader charges", "method": {"name": "r²SCAN, with Bader's analysis of the density", "program": "our DFT code", "known_error": "In our tests on over 100 crystals, our DFT code's and VASP's mean charges of an element differed by 0.01 e in the median, and by about 0.3 e at most, in perchlorates, where our DFT code's match a calculation with all the electrons."}, "notes": ["A Bader charge is not an oxidation state: in a salt it's usually smaller, and in an alloy it also counts how the atoms share the space.", "Our own script averages the atoms' charges, and gives any maximum of the density on a bond between two like atoms of a non-metal or metalloid to those atoms.", "Electrons between the atoms, as in an electride, count as an atom's unless the density has a maximum there.", "The values leave out spin–orbit coupling."], "caution": "The crystal's structure or ground state is in some doubt; see the notes after the results.", "values": {"mean_charges_e": {"Nb": 0.74, "Au": -1.34, "Sn": -0.13}, "mean_basin_volumes_Å3": {"Nb": 15.9, "Au": 22.1, "Sn": 19.5}}, "structure": {"cell": {"a": 4.06, "c": 4.459}, "sites": [["Nb", "2e", 0, 0.5, 0.5], ["Au", "1a", 0, 0, 0], ["Sn", "1c", 0.5, 0.5, 0]], "relaxed_in": "r²SCAN", "starting_structure": "a calculated one from the Alexandria database"}, "ground_state": {"method": "r²SCAN", "program": "our DFT code", "energy_above_hull_meV_per_atom": 33, "magnetic_order": "none"}, "notes_on_the_results": {"notes": ["The remaining notes are on the crystal's structure and ground state.", "The crystal lies 33 meV per atom above another structure of this formula, one from Alexandria in space group I4/mmm."]}, "run_times": {"this_property": ["Our DFT code, r²SCAN single point with Bader charges (4 atoms, 2,816 k-points): 10 s on 4 vCPUs (AMD EPYC)."]}}